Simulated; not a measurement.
{"formula": "MgPt4Ge2", "space_group": "P4_2/mnm", "property": "optical response and colour of a metal", "method": {"name": "r²SCAN", "program": "dft", "known_error": "In our tests on 21 metals, its reflectance near 633 nm missed the measured one by 4 percentage points in the median, but by 19 to 28 in copper, TiN and AuAl₂, and in an earlier test by 38 in VN."}, "notes": ["The spectrum is that of independent particles, without local fields or spin–orbit coupling. The free electrons' damping isn't calculated, but taken as 0.1 eV. The transitions between bands are smeared by 0.1 eV, and their lifetimes, which would smooth peaks and dips, are left out.", "A reflectance is a flat surface's at normal incidence, and the colour is that of its mirror reflection in daylight. They and ε are means over polarisations. The film is free-standing and has that mean ε, and the sunlight is AM1.5G. The sphere is far smaller than the wavelength, and a value for a range is a mean over photon energy.", "The lowest plasmon is taken as the first energy at which ε₁ rises through zero with an ε₂ under 2, or under 5 if that zero is sharp. The strongest peak of energy loss can lie far higher. Over 8 eV ε₁ often grazes zero, so the plasmon can be many eV wide, and another zero could have counted. Its energy hasn't been tested against measurement."], "structure": {"cell": {"a": 7.923, "c": 3.756}, "sites": [["Mg", "2a", 0, 0, 0], ["Pt", "8i", 0.1885, 0.5594, 0], ["Ge", "4f", 0.2592, 0.2592, 0]], "relaxed_in": "r²SCAN", "starting_structure": "a guess, made by putting other elements into a known structure and scaling its cell"}, "values": {"unscreened_plasma_energy_of_free_electrons_eV": 4.6, "least_unscreened_plasma_energy_over_polarisations_eV": 4.33, "polarisation_of_plasmon_and_onset": "along c", "lowest_plasmon_eV": 16.94, "interband_onset_eV": null, "reflectance_percent": {"450 nm": 52, "550 nm": 56, "633 nm": 55, "650 nm": 55}, "permittivity_at_633_nm": {"ε1": -1.1, "ε2": 20}, "interband_ε2": {"0.5 eV": 75, "0.75 eV": 50, "1 eV": 28, "1.25 eV": 20, "1.5 eV": 18, "2 eV": 19, "3 eV": 11, "5 eV": 6.7}, "plasmonic_quality_−ε1/ε2_at_633_nm": 0.05, "colour_CIELAB": {"L*": 79, "a*": -3, "b*": 3, "C*": 4}, "sunlight_absorbed_by_an_opaque_piece_percent": 39, "daylight_through_a_10_nm_film_percent": 23, "width_of_hyperbolic_range_eV": 0.0, "absorption_of_a_small_sphere_in_water_um2_per_um3": {"400 to 700 nm": 18, "700 to 1350 nm": 6.3}, "mean_interband_ε2_from_800_to_2500_nm": 35}, "ground_state": {"method": "r²SCAN", "program": "dft", "energy_above_hull_meV_per_atom": 169, "magnetic_order": "none"}, "notes_on_the_results": {"notes": ["The free electrons' plasma energy is 4.60 eV (4.3 across c and 5.1 along c). The plasmon is given for light polarised along c, where the crystal conducts best. That polarisation's ε₁ first rises through zero at 5.04 eV, but with an ε₂ of 6.4 that is too damped to count as a plasmon. The lowest zero that is sharp, or has little loss, is the plasmon at 16.94 eV.", "For light polarised along c, the ε₂ of the transitions between bands is already over 1 at 0.3 eV, the lowest energy that is looked at, so no onset is given. A clear window, in which it stays under 1 just above the plasmon, is looked for only where the plasmon lies under 5 eV.", "At 633 nm, depending on the polarisation, it reflects 55% across c and 53% along c, a contrast of 2 points.", "The absorption of a small sphere of it in water has no strong, clear peak between 0.5 and 5 eV, but rises to 61 μm² per μm³ by 5 eV. The sphere's plasmon needs ε₁ near −3.5 and a small ε₂.", "From 4.48 eV to 5.03 eV, ε₁ is negative for one polarisation and positive for another, and that is the widest of several such stretches. But to count as hyperbolic it has to be larger in size than ε₂ in both, and no such range is 0.05 eV wide. Within that stretch it comes nearest at 4.72 eV, where ε is 0.79 + 6.9i across c and −1.1 + 6.8i along c."]}, "run_times": {"this_property": ["r²SCAN single point with independent-particle optics (14 atoms, 252 k-points, 63-point k-mesh for the optics, 222 bands, k·p interpolation between the k-points): 3.3 min on 4 vCPUs (Intel Xeon)."]}}